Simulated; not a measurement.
{"material": "amorphous SiO₂/largely crystalline HfO₂ with an oxide layer of 75% Nb and 25% Ac", "family": "dipole layers between amorphous silica and largely crystalline hafnia", "design": {"dopant": "Ac", "codopant": "Nb", "share": 75}, "added_cations_1e14_per_cm2": {"Ac": 1.81, "Nb": 5.44}, "method": "Learned potentials made this structure. NEP89 quenched the two films, and PET-MAD relaxed them, and then, with every mass set to 25 u, melted the middle of the stack at 5000 K, held it at 3200 K for 4.5 ps, cooled it to 1400 K in 9 ps and then to 100 K, and relaxed it. r²SCAN at 500 eV (PAW, Γ point, dipole correction) then relaxed it for up to 12 steps, towards 0.12 eV/Å. Atoms tagged 0 stayed where the potentials put them, and those tagged 2 moved as one body. The undoped stacks' and crystalline oxides' values were calculated beforehand in the DFT code, with the same PAW files. A threshold shift is the vacuum step of a blank, which is the same stack with a layer of HfO₂, less this stack's.", "check_against_measurements": "This method missed its check: for six elements, differences between mean shifts were 0.32 V off, where 0.25 was allowed and predicting no change gives 0.44. That supports a large change's direction, and not its size. The other quantities are unchecked. No measured shift was compared for Ac. No measured shift was compared for Nb.", "limits": "There is no silicon channel, gate metal or fixed charge, and the layer was put at the interface by hand. The potentials have no explicit long-range electrostatics. PET-MAD's energies favour large dipoles more than r²SCAN's do, so it probably exaggerates differences between layers. The slab's free faces can set its gap. The melt's height is fixed by an assumed volume for each oxide, which the added thickness mostly repeats.", "note": "This is one small glass. Its step scatters from glass to glass by 0.6 to 1.2 V, depending on the layer, so only the mean of many is a prediction. A state's shares are as the DFT code divides it among the atoms, and another division would give other shares.", "zero_of_the_shifts": "The blank only adds HfO₂ to HfO₂, which should shift nothing, yet its vacuum step lies 0.26 ± 0.05 V from that of the stack with no layer, for an unknown cause. So the zero of these shifts is unsure by about that much, and those from the blank were mostly more negative than the measured ones. This layer's mean shift is negative from the blank and positive from the stack with no layer, so the calculation doesn't show which way it moves a threshold.", "threshold_shift_of_all_cells_V": {"mean": -0.181, "standard_error": 0.074, "cells": 128, "mean_from_the_stack_with_no_layer": 0.084}, "r2SCAN": {"vacuum_step_hafnia_less_silica_eV": 1.461, "slab_gap_eV": 2.528, "highest_filled_state_shares": {"O": 0.95, "Si": 0.0, "Hf": 0.05, "Nb": 0.0, "Ac": 0.0}, "lowest_empty_state_shares": {"O": 0.63, "Si": 0.37, "Hf": 0.0, "Nb": 0.0, "Ac": 0.0}, "threshold_shift_V": -3.069, "largest_force_left_eV_per_angstrom": 0.369, "dopants": {"Ac": {"effective_coordination_number": 6.38, "oxygen_bond_angstrom": 2.567, "share_of_its_oxygens_on_Si": 0.36, "share_of_its_oxygens_on_Hf": 0.29}, "Nb": {"effective_coordination_number": 4.8, "oxygen_bond_angstrom": 1.925, "share_of_its_oxygens_on_Si": 0.16, "share_of_its_oxygens_on_Hf": 0.52}}, "Si_O_Si_bridges": 44, "oxygens_on_one_Si": 7, "O_O_bonds": 0}, "structure_from_the_learned_potentials": {"cell_angstrom": [10.5, 10.5, 30.0], "elements": "O O O Si O Si O Si O O O Si Si O Si O Si O O Si O O O Si Si O O O Si Si O Si O Si O Si O Si O Si O O Si O Si O O O O Si O O O O O O O O O O Si O Si O Si O O O O O Si O Hf Hf O Hf O O O O O O Hf O Hf Hf O Hf O Hf O O O O O Hf Hf Hf O O Hf O Hf O O O O Hf Hf O O O Hf O O O Hf O O Hf O O O Hf O O O O O O Hf O Hf O O O Hf O O Hf O O Hf O Nb O O O Nb O Ac O Nb O O Nb O Nb O O O Nb O O O O O Ac O O", "tags": "11101001101000111110100100000011100101010110010010110101001111001000111022211212212212111122111211121212112121212212112221222121211121221212122111111111111111111111111111", "positions_angstrom": [[2.64, 5.79, 10.037], [4.095, 1.839, 12.311], [4.613, 0.517, 9.988], [3.048, 6.274, 8.601], [6.004, 7.628, 12.339], [3.704, 4.766, 6.135], [3.866, 1.414, 7.646], [5.224, 1.231, 11.406], [0.268, 8.916, 12.25], [5.513, 8.206, 5.521], [5.726, 5.896, 14.362], [8.765, 9.824, 6.453], [5.03, 0.634, 8.462], [2.208, 0.648, 5.697], [1.854, 9.0, 11.862], [6.024, 10.367, 11.957], [5.567, 8.036, 8.671], [8.188, 8.843, 11.618], [8.947, 1.791, 9.785], [8.962, 6.721, 6.644], [4.286, 5.657, 12.054], [8.94, 5.704, 7.924], [10.147, 10.12, 5.609], [2.732, 5.961, 11.663], [7.987, 1.631, 8.44], [7.657, 6.452, 5.674], [0.04, 3.918, 9.081], [5.44, 9.821, 7.571], [5.764, 9.775, 5.964], [8.961, 4.293, 8.721], [2.57, 9.984, 12.93], [6.584, 8.904, 11.56], [1.024, 1.379, 9.192], [3.611, 1.467, 6.045], [2.461, 5.691, 5.532], [5.679, 6.064, 12.757], [8.666, 0.412, 7.643], [9.666, 2.132, 12.557], [1.766, 6.825, 7.779], [0.919, 10.248, 9.281], [6.324, 6.992, 7.718], [7.999, 4.349, 10.025], [2.873, 9.919, 14.549], [6.371, 1.542, 8.513], [6.106, 6.777, 6.112], [9.305, 0.569, 12.352], [8.414, 3.063, 7.791], [5.112, 5.533, 5.709], [1.995, 9.599, 10.322], [1.471, 6.856, 6.17], [6.269, 8.657, 9.915], [9.986, 9.841, 9.956], [4.819, 0.511, 5.369], [1.781, 4.894, 12.307], [8.879, 8.308, 7.049], [6.711, 5.008, 12.096], [3.632, 4.993, 7.756], [3.628, 3.132, 5.723], [2.487, 7.542, 11.956], [0.317, 2.511, 11.433], [9.545, 9.694, 11.533], [7.426, 9.425, 15.386], [1.202, 9.896, 6.115], [1.726, 8.403, 5.636], [7.302, 3.702, 11.373], [1.096, 9.805, 7.72], [4.09, 7.516, 8.799], [7.354, 10.024, 5.637], [8.408, 3.094, 12.377], [8.367, 3.823, 15.437], [10.498, 2.439, 9.844], [10.402, 6.494, 5.903], [4.143, 9.365, 24.197], [9.4, 9.36, 24.209], [5.29, 0.612, 24.631], [3.218, 9.457, 20.549], [7.109, 2.35, 19.017], [0.363, 2.36, 22.813], [4.508, 2.384, 18.607], [5.615, 5.864, 22.812], [5.286, 4.115, 24.626], [0.876, 7.586, 17.374], [4.139, 5.861, 24.197], [8.146, 2.36, 22.626], [5.668, 7.766, 19.204], [1.481, 0.612, 23.095], [1.842, 5.903, 19.135], [5.842, 4.074, 19.221], [1.745, 4.075, 20.985], [8.462, 5.868, 20.532], [0.366, 9.362, 22.814], [8.141, 5.864, 22.626], [1.762, 0.748, 20.849], [6.99, 4.155, 20.954], [1.341, 3.049, 16.047], [1.475, 7.611, 23.091], [5.764, 0.663, 19.166], [3.124, 2.474, 20.423], [7.029, 7.544, 20.814], [2.849, 0.617, 24.57], [2.89, 2.09, 17.019], [0.043, 7.606, 24.624], [0.47, 4.193, 19.256], [5.285, 7.612, 24.628], [10.131, 2.274, 19.187], [3.935, 3.542, 15.655], [8.104, 0.612, 24.588], [3.277, 5.866, 20.544], [4.14, 2.361, 24.199], [4.859, 5.885, 19.151], [2.888, 5.858, 22.608], [1.742, 0.69, 17.678], [1.477, 4.11, 23.092], [2.894, 9.373, 22.61], [6.984, 0.584, 20.934], [5.621, 9.365, 22.818], [8.492, 2.3, 20.516], [4.268, 7.685, 20.76], [2.846, 4.113, 24.566], [9.397, 2.358, 24.209], [0.36, 5.859, 22.809], [8.456, 6.746, 16.363], [8.1, 7.613, 24.583], [6.731, 4.113, 23.108], [0.042, 4.109, 24.627], [4.295, 0.764, 20.628], [2.893, 2.36, 22.608], [9.499, 0.485, 20.749], [2.846, 7.614, 24.56], [9.618, 7.71, 20.7], [8.366, 9.355, 20.453], [5.501, 0.421, 17.048], [9.395, 5.858, 24.208], [3.334, 6.132, 16.971], [8.099, 4.111, 24.582], [8.149, 9.37, 22.627], [0.505, 0.436, 19.236], [0.047, 0.609, 24.63], [1.763, 7.495, 21.013], [6.735, 0.613, 23.112], [6.102, 4.675, 16.928], [5.62, 2.362, 22.819], [6.73, 7.613, 23.109], [1.724, 9.197, 19.283], [8.086, 5.095, 16.877], [1.766, 8.82, 15.12], [9.742, 4.1, 17.435], [5.683, 7.779, 17.102], [1.924, 6.904, 15.728], [9.551, 1.101, 16.411], [9.642, 9.03, 16.263], [4.345, 9.255, 14.82], [0.654, 7.516, 19.343], [10.41, 2.404, 13.954], [4.343, 4.037, 20.692], [5.768, 9.354, 16.114], [2.831, 0.908, 15.163], [9.948, 2.778, 15.914], [9.765, 9.331, 18.708], [6.287, 2.459, 11.047], [9.909, 5.999, 19.059], [4.544, 5.289, 15.827], [4.526, 9.419, 18.993], [0.518, 6.064, 15.169], [3.155, 5.973, 14.545], [7.054, 9.428, 18.913], [9.523, 4.125, 20.736], [2.472, 3.081, 13.564], [2.136, 3.085, 18.687], [7.459, 5.434, 18.801]]}, "structure_after_r2SCAN": {"cell_angstrom": [10.5, 10.5, 30.0], "elements": "O O O Si O Si O Si O O O Si Si O Si O Si O O Si O O O Si Si O O O Si Si O Si O Si O Si O Si O Si O O Si O Si O O O O Si O O O O O O O O O O Si O Si O Si O O O O O Si O Hf Hf O Hf O O O O O O Hf O Hf Hf O Hf O Hf O O O O O Hf Hf Hf O O Hf O Hf O O O O Hf Hf O O O Hf O O O Hf O O Hf O O O Hf O O O O O O Hf O Hf O O O Hf O O Hf O O Hf O Nb O O O Nb O Ac O Nb O O Nb O Nb O O O Nb O O O O O Ac O O", "tags": "11101001101000111110100100000011100101010110010010110101001111001000111022211212212212111122111211121212112121212212112221222121211121221212122111111111111111111111111111", "positions_angstrom": [[2.619, 5.752, 10.005], [4.182, 1.812, 12.311], [4.652, 0.483, 9.988], [3.048, 6.274, 8.601], [6.03, 7.532, 12.28], [3.704, 4.766, 6.135], [3.866, 1.414, 7.646], [5.294, 1.174, 11.424], [0.309, 9.015, 12.258], [5.513, 8.206, 5.521], [5.645, 5.848, 14.33], [8.765, 9.824, 6.453], [5.03, 0.634, 8.462], [2.208, 0.648, 5.697], [1.883, 8.963, 11.834], [6.072, 10.292, 11.948], [5.576, 8.002, 8.708], [8.241, 8.755, 11.606], [8.963, 1.784, 9.756], [8.962, 6.721, 6.644], [4.241, 5.652, 12.006], [8.94, 5.704, 7.924], [10.147, 10.12, 5.609], [2.667, 5.878, 11.642], [7.987, 1.631, 8.44], [7.657, 6.452, 5.674], [0.04, 3.918, 9.081], [5.44, 9.821, 7.571], [5.764, 9.775, 5.964], [8.961, 4.293, 8.721], [2.744, 9.876, 12.838], [6.636, 8.83, 11.577], [1.03, 1.367, 9.144], [3.611, 1.467, 6.045], [2.461, 5.691, 5.532], [5.635, 5.995, 12.729], [8.666, 0.412, 7.643], [9.713, 2.08, 12.53], [1.766, 6.825, 7.779], [0.927, 10.241, 9.282], [6.324, 6.992, 7.718], [7.988, 4.343, 10.014], [3.089, 9.774, 14.451], [6.371, 1.542, 8.513], [6.106, 6.777, 6.112], [9.183, 0.57, 12.243], [8.414, 3.063, 7.791], [5.112, 5.533, 5.709], [2.01, 9.562, 10.286], [1.471, 6.856, 6.17], [6.323, 8.625, 9.91], [9.991, 9.821, 9.931], [4.819, 0.511, 5.369], [1.75, 4.773, 12.246], [8.879, 8.308, 7.049], [6.646, 4.902, 12.094], [3.632, 4.993, 7.756], [3.628, 3.132, 5.723], [2.376, 7.455, 11.917], [0.354, 2.424, 11.394], [9.548, 9.686, 11.511], [7.432, 8.847, 15.019], [1.202, 9.896, 6.115], [1.726, 8.403, 5.636], [7.35, 3.654, 11.382], [1.096, 9.805, 7.72], [4.09, 7.516, 8.799], [7.354, 10.024, 5.637], [8.525, 3.138, 12.353], [8.502, 3.219, 15.317], [10.515, 2.425, 9.825], [10.402, 6.494, 5.903], [4.361, 8.817, 23.981], [9.618, 8.812, 23.993], [5.508, 0.064, 24.415], [3.454, 8.892, 20.313], [7.347, 1.825, 18.816], [0.581, 1.812, 22.596], [4.757, 1.843, 18.427], [5.833, 5.316, 22.596], [5.504, 3.567, 24.41], [0.969, 7.088, 17.151], [4.357, 5.314, 23.98], [8.364, 1.812, 22.41], [5.891, 7.136, 18.996], [1.699, 0.064, 22.878], [1.999, 5.406, 18.899], [6.033, 3.53, 19.056], [1.947, 3.56, 20.789], [8.654, 5.335, 20.331], [0.584, 8.814, 22.598], [8.359, 5.316, 22.409], [1.982, 0.179, 20.641], [7.204, 3.625, 20.743], [1.433, 2.614, 16.014], [1.693, 7.063, 22.874], [6.008, 0.093, 18.957], [3.324, 1.918, 20.231], [7.228, 7.008, 20.622], [3.067, 0.069, 24.354], [3.186, 1.777, 16.928], [0.261, 7.058, 24.408], [0.66, 3.696, 19.056], [5.503, 7.064, 24.411], [10.429, 1.735, 19.006], [3.96, 3.489, 15.835], [8.322, 0.064, 24.371], [3.43, 5.288, 20.305], [4.358, 1.814, 23.983], [4.944, 5.282, 18.832], [3.106, 5.311, 22.391], [2.152, 0.307, 17.655], [1.695, 3.562, 22.876], [3.112, 8.825, 22.393], [7.214, 0.012, 20.694], [5.839, 8.817, 22.601], [8.744, 1.754, 20.302], [4.474, 7.087, 20.51], [3.064, 3.565, 24.349], [9.615, 1.81, 23.993], [0.578, 5.311, 22.593], [8.52, 6.144, 16.078], [8.318, 7.065, 24.366], [6.949, 3.565, 22.892], [0.26, 3.561, 24.41], [4.517, 0.205, 20.39], [3.111, 1.812, 22.392], [9.727, -0.064, 20.516], [3.064, 7.066, 24.343], [9.831, 7.162, 20.554], [8.583, 8.806, 20.235], [5.838, -0.12, 16.851], [9.613, 5.31, 23.992], [3.473, 6.308, 16.844], [8.317, 3.563, 24.366], [8.367, 8.822, 22.41], [0.753, -0.13, 19.008], [0.265, 0.061, 24.413], [1.962, 6.966, 20.793], [6.953, 0.065, 22.895], [6.243, 4.194, 16.735], [5.838, 1.814, 22.602], [6.948, 7.065, 22.893], [1.977, 8.632, 19.025], [8.15, 4.533, 16.685], [1.926, 8.802, 15.079], [9.768, 3.533, 17.368], [5.892, 7.119, 16.849], [1.983, 6.868, 15.5], [9.792, 0.494, 16.327], [9.62, 8.391, 16.029], [4.458, 8.899, 14.669], [0.809, 7.015, 19.177], [10.524, 2.154, 13.899], [4.553, 3.484, 20.509], [5.895, 8.798, 15.936], [3.21, 0.748, 15.06], [10.09, 2.218, 15.905], [10.008, 8.728, 18.563], [6.402, 2.36, 11.046], [10.074, 5.491, 18.846], [4.651, 5.245, 15.932], [4.791, 8.832, 18.766], [0.451, 6.509, 14.7], [3.084, 5.569, 14.565], [7.297, 8.814, 18.654], [9.725, 3.593, 20.524], [2.559, 3.058, 13.668], [2.427, 2.754, 18.54], [7.55, 5.039, 18.639]]}, "run_times": ["melt and quench of 2 cells with the learned potential PET-MAD, 64 runs (170 atoms): 3,037 to 6,193 s each on 4 vCPUs (AMD EPYC, Intel Xeon).", "r²SCAN relaxation, 128 runs (170 atoms): 350 to 2,711 s each on 16 vCPUs (AMD EPYC, Intel Xeon).", "HSE06 single point, 4 runs (170 atoms): 1,071 to 3,193 s each on 16 vCPUs (AMD EPYC, Intel Xeon)."]}